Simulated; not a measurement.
{"formula": "RaFe2(PO4)2", "space_group": "P-1", "property": "electric field gradients and quadrupole couplings", "method": {"name": "r²SCAN+U (U = 2.5 eV on Fe)", "program": "dft", "known_error": "In our tests on 74 crystals, none a known magnet or with a U, 83 quadrupole couplings lay typically 10% from the measured ones, but small ones can be far off, and in four salts with nearly degenerate d orbitals Fe's Mössbauer splittings were mostly 1.6 to 3 times too large."}, "notes": ["The gradients are for atoms at rest. Vzz is the tensor's principal value of largest size. A coupling is the size of eQVzz/h, for the isotope's tabulated quadrupole moment Q (Stone, IAEA, INDC(NDS)-0833, 2021). A site's number counts its element's sites in the structure's order.", "We haven't compared a gradient at Ra with measurement, so the known error doesn't cover it.", "The gradients are those of the magnetic state, whose order, uneven filling of the orbitals or slight distortion can give a site a gradient or an asymmetry that the structure's symmetry forbids. Where it makes a site's atoms differ, the largest is given. An NQR line leaves out the hyperfine field of that order, which would split it.", "The values leave out spin–orbit coupling.", "The remaining notes are on the crystal's structure and ground state.", "The crystal's structure is within 0.1 Å of space group R-3.", "Nearly all the compounds of Ra from which the hull is built are copies of like elements' compounds, so a missing competing phase is likelier than usual.", "In our tests on oxides, the gap in r²SCAN with a U missed measured ones by 0.5 eV on average, and was about as often too wide as too narrow.", "r²SCAN+U can choose the wrong magnetic order, or give one to a crystal that really has none."], "caution": "The crystal's structure or ground state is in some doubt; see the notes after the results.", "structure": {"cell": {"a": 4.891, "b": 4.925, "c": 8.508, "alpha": 89.74, "beta": 106.78, "gamma": 120.04}, "sites": [["Ra", "1a", 0, 0, 0], ["Fe", "2i", 0.3366, 0.1679, 0.5089], ["P", "2i", 0.1463, 0.5746, 0.7201], ["O", "2i", 0.0925, 0.8482, 0.6567], ["O", "2i", 0.191, 0.7493, 0.3432], ["O", "2i", 0.2728, 0.6373, 0.909], ["O", "2i", 0.4098, 0.567, 0.6559]], "relaxed_in": "r²SCAN+U (U = 2.5 eV on Fe)", "starting_structure": "a guess, made by putting other elements into another crystal's structure, with its cell estimated from like compounds, by learned potentials and a fit to DFT's volumes"}, "values": {"sites": {"Ra": {"Vzz_1e21_V_per_m2": 25.8, "asymmetry": 0.05}, "Fe": {"Vzz_1e21_V_per_m2": 19.3, "asymmetry": 0.04}, "P": {"Vzz_1e21_V_per_m2": -2.52, "asymmetry": 0.27}, "O1": {"Vzz_1e21_V_per_m2": 9.52, "asymmetry": 0.32, "Vzz_axis": "towards a neighbouring P", "isotope": "17O", "quadrupole_coupling_size_MHz": 5.89, "highest_NQR_line_MHz": 1.73}, "O2": {"Vzz_1e21_V_per_m2": 9.46, "asymmetry": 0.23, "Vzz_axis": "towards a neighbouring P", "isotope": "17O", "quadrupole_coupling_size_MHz": 5.85, "highest_NQR_line_MHz": 1.74}, "O3": {"Vzz_1e21_V_per_m2": 7.69, "asymmetry": 0.02, "Vzz_axis": "towards a neighbouring P", "isotope": "17O", "quadrupole_coupling_size_MHz": 4.76, "highest_NQR_line_MHz": 1.43}, "O4": {"Vzz_1e21_V_per_m2": 9.45, "asymmetry": 0.2, "Vzz_axis": "towards a neighbouring P", "isotope": "17O", "quadrupole_coupling_size_MHz": 5.85, "highest_NQR_line_MHz": 1.74}}}, "ground_state": {"method": "r²SCAN+U", "program": "dft", "energy_above_hull_meV_per_atom": 0, "magnetic_order": "antiferromagnetic"}, "notes_on_the_results": {"notes": ["By Löwdin's projections, O1's p orbital along the axis of Vzz holds 1.57 electrons, and the two across it 1.80 each on average; O2's p orbital along the axis of Vzz holds 1.57 electrons, and the two across it 1.80 each on average; O4's p orbital along the axis of Vzz holds 1.57 electrons, and the two across it 1.80 each on average. These counts move charge from anions to cations, so they compare only between sites with like neighbours, and to about 0.03 electron. In our tests such counts followed large changes of a gradient, but not always those of about 10%.", "The remaining notes are on the crystal's structure and ground state.", "The electrons with a U may settle in several states, and this is the lowest that a search found in this cell."]}, "run_times": {"this_property": ["r²SCAN+U single point with electric field gradients (26 atoms, 128 k-points, spin-polarised): 82 s on 16 vCPUs (Intel Xeon).", "r²SCAN+U single point (26 atoms, 128 k-points, spin-polarised): 86 s on 16 vCPUs (AMD EPYC).", "Together these used 45 vCPU-minutes."]}}